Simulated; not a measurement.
{"formula": "Ba2Pd3CuSn4", "space_group": "P-4m2", "property": "Mössbauer parameters", "of": {"nucleus": "119Sn"}, "method": {"name": "r²SCAN", "program": "dft", "known_error": "In our tests its isomer shifts missed 27 measured ones by 0.12 mm/s on average, and its splittings were typically a quarter off, and too large for tin(II)."}, "notes": ["The parameters are for atoms at rest. Velocities are for the γ ray of 23.87 keV. The splitting has the sign of eQVzz, for the excited level's tabulated quadrupole moment Q of −132 mb (Stone, IAEA, INDC(NDS)-0833, 2021). A site's number counts its element's sites in the structure's order.", "The isomer shift is against CaSnO₃ or SnO₂, from the density at the nucleus by a straight line that is fitted to the measured shifts of 27 sites. How well it ranks similar crystals hasn't been tested.", "Spin–orbit coupling is left out, which can move the gradients at and beside Sn. In our tests it moved some heavy elements' by next to nothing, and Bi's in Bi₂Se₃ by over half."], "values": {"sites": {"Sn1": {"isomer_shift_mm_per_s": 1.98, "quadrupole_splitting_mm_per_s": 1.12, "Vzz_1e21_V_per_m2": -13.5, "asymmetry": 0, "Vzz_axis": "along c"}, "Sn2": {"isomer_shift_mm_per_s": 1.99, "quadrupole_splitting_mm_per_s": 1.16, "Vzz_1e21_V_per_m2": -14.0, "asymmetry": 0, "Vzz_axis": "along c"}, "Sn3": {"isomer_shift_mm_per_s": 1.94, "quadrupole_splitting_mm_per_s": 0.2, "Vzz_1e21_V_per_m2": -2.36, "asymmetry": 0.25, "Vzz_axis": "at right angles to c"}}, "mean_isomer_shift_mm_per_s": 1.96}, "structure": {"cell": {"a": 4.735, "c": 10.842}, "sites": [["Ba", "2g", 0, 0.5, 0.2451], ["Pd", "1a", 0, 0, 0], ["Pd", "2g", 0, 0.5, 0.6287], ["Cu", "1b", 0.5, 0.5, 0], ["Sn", "1c", 0.5, 0.5, 0.5], ["Sn", "1d", 0, 0, 0.5], ["Sn", "2g", 0, 0.5, 0.8838]], "relaxed_in": "r²SCAN", "starting_structure": "a calculated one from the Alexandria database"}, "ground_state": {"method": "r²SCAN", "program": "dft", "energy_above_hull_meV_per_atom": 28, "magnetic_order": "none"}, "notes_on_the_results": {"notes": ["By Löwdin's projections, Sn1's valence shell holds 1.41 s and 2.65 p electrons, of which the p orbital along the axis of Vzz holds 1.00 electrons, and the two across it 0.82 each on average; Sn2's valence shell holds 1.41 s and 2.65 p electrons, of which the p orbital along the axis of Vzz holds 1.01 electrons, and the two across it 0.82 each on average; Sn3's valence shell holds 1.44 s and 2.90 p electrons, of which the p orbital along the axis of Vzz holds 1.03 electrons, and the two across it 0.93 each on average. These counts move charge from anions to cations, so they compare only between sites with like neighbours, and to about 0.03 electron. In our tests an imbalance of under 0.2 electron followed the gradient poorly. In a few test crystals an s electron was worth about +3.6 mm/s of shift, and a p electron −0.4."]}, "run_times": {"this_property": ["r²SCAN single point with electric field gradients, 2 runs (10 atoms): 22 s (768 k-points) and 37 s (1,620 k-points) on 16 vCPUs (AMD EPYC).", "r²SCAN single point (10 atoms, 384 k-points): 56 s on 4 vCPUs (AMD EPYC).", "Together these used 19 vCPU-minutes."]}}